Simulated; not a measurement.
{"formula": "Ba2MoO5", "space_group": "Pna2_1", "property": "electronic permittivity and Born charges", "method": {"name": "HSE06 perturbation theory, with the ions held, on the structure from r²SCAN", "program": "dft", "known_error": "In our tests of HSE06 on 19 crystals without moments, the electronic permittivity was typically 2% from the measured one, and at worst 35% too low."}, "notes": ["The indices and the reflectance, at normal incidence, hold well below the gap and above the vibrations, and the polarisability is by Clausius and Mossotti's relation. A single permittivity is a mean over directions, and the single index and the reflectance follow from the mean electronic permittivity. The principal indices are listed lowest first, and the birefringence is their spread.", "Tensors have x along a and y in the plane of a and b, and a Born tensor is that of the atom at its site's listed position, with a row for each direction of the field. An element's sites are numbered in the structure's order.", "The structure's stability wasn't tested in HSE06.", "The remaining notes are on the crystal's structure and ground state.", "In a wide-gap oxide of Ti, V, Nb, Ta, Mo or W, the gap in r²SCAN is typically 0 to 15% below the measured edge of absorption, by our tests."], "values": {"electronic_permittivity": 4.05, "refractive_index": 2.01, "principal_refractive_indices": [1.975, 2.019, 2.045], "birefringence": 0.07, "reflectance_below_the_gap": 0.113, "electronic_polarisability_Å3_per_formula_unit": 14.9, "electronic_permittivity_tensor": [[3.9, 0, 0], [0, 4.08, 0], [0, 0, 4.18]], "born_charges_e": [{"site": "Ba1", "mean": 2.98, "tensor": [[2.42, 0.07, -0.01], [0.21, 3.48, -0.17], [0.07, 0.16, 3.04]]}, {"site": "Ba2", "mean": 2.78, "tensor": [[3.0, 0.4, 0.08], [0.39, 2.58, 0.08], [-0.15, 0.04, 2.77]]}, {"site": "Mo", "mean": 6.16, "tensor": [[5.82, -0.01, -0.56], [-0.24, 5.93, -0.38], [-0.51, -0.38, 6.72]]}, {"site": "O1", "mean": -2.52, "tensor": [[-2.65, -0.69, 1.15], [-0.66, -1.87, 0.54], [1.41, 0.7, -3.04]]}, {"site": "O2", "mean": -2.27, "tensor": [[-2.12, 0.73, -0.11], [0.97, -3.06, 0.26], [-0.14, 0.23, -1.63]]}, {"site": "O3", "mean": -2.17, "tensor": [[-2.29, 0.59, 1.03], [0.57, -1.54, -0.58], [1.03, -0.55, -2.68]]}, {"site": "O4", "mean": -2.44, "tensor": [[-2.18, 0.41, -1.0], [0.41, -1.84, 0.56], [-0.94, 0.49, -3.31]]}, {"site": "O5", "mean": -2.52, "tensor": [[-2.01, -0.93, -0.13], [-0.64, -3.67, -0.12], [-0.13, -0.17, -1.87]]}]}, "structure": {"cell": {"a": 7.474, "b": 11.373, "c": 5.825}, "sites": [["Ba", "4a", 0.0228, 0.2123, 0.0045], ["Ba", "4a", 0.1898, 0.4158, 0.5], ["Mo", "4a", 0.1894, 0.0692, 0.5054], ["O", "4a", 0.0138, 0.0029, 0.7158], ["O", "4a", 0.0354, 0.1958, 0.4754], ["O", "4a", 0.1638, 0.6192, 0.2282], ["O", "4a", 0.182, 0.6138, 0.7467], ["O", "4a", 0.2249, 0.4101, 0.9716]], "relaxed_in": "r²SCAN", "starting_structure": "a guess, made by putting other elements into another crystal's structure, and relaxing or resizing it with learned potentials"}, "ground_state": {"method": "r²SCAN", "program": "dft", "energy_above_hull_meV_per_atom": 0, "magnetic_order": "none"}, "run_times": {"this_property": ["HSE06 single point (32 atoms, 8 k-points): 41 s on 16 vCPUs (AMD EPYC).", "HSE06 DFPT permittivity and Born charges with their ground state (32 atoms, 8 k-points): 12 min on 16 vCPUs (AMD EPYC).", "Together these used 3.4 vCPU-hours."]}}